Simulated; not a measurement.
{"formula": "NH4VBP2O8(OH)", "space_group": "P2_1/c", "property": "refractive index and optical absorption", "method": {"name": "r²SCAN+U by independent particles, moved to HSE06's gap, without excitons, local fields, phonons or spin–orbit coupling", "program": "dft", "known_error": "We have no test on magnets, and in our tests on 54 other crystals with direct gaps over 1.2 eV, it missed the refractive index measured below the gap by 3% on average."}, "notes": ["In a magnet one shift for all transitions is crude, and those within an ion's own shell, which colour many such crystals, are missing.", "The onsets share the error of HSE06's gap. In our tests on seven magnetic oxides of Ti or V, HSE06's gap was 0.9 to 2.2 eV wider than the measured one.", "Coordinates of k are in the reciprocal axes of the conventional cell.", "The remaining notes are on the crystal's structure and ground state.", "In our tests on oxides, the gap in r²SCAN with a U missed measured ones by 0.5 eV on average, and was about as often too wide as too narrow.", "r²SCAN+U can choose the wrong magnetic order, or give one to a crystal that really has none."], "caution": "Some of these results are doubtful; see the notes after them.", "structure": {"cell": {"a": 9.457, "b": 8.256, "c": 9.772, "beta": 103.71}, "sites": [["N", "4e", 0.1704, 0.0929, 0.0665], ["H", "4e", 0.1024, 0.1858, 0.0232], ["H", "4e", 0.1361, 0.0459, 0.1516], ["H", "4e", 0.1699, 0.0038, -0.0073], ["H", "4e", 0.2733, 0.1363, 0.1049], ["H", "4e", 0.3922, 0.09, 0.4999], ["V", "4e", 0.2126, 0.6527, 0.9333], ["B", "4e", 0.3317, 0.065, 0.6902], ["P", "4e", 0.0768, 0.5614, 0.2043], ["P", "4e", 0.4219, 0.7446, 0.7204], ["O", "4e", 0.0735, 0.5114, 0.8039], ["O", "4e", 0.084, 0.6672, 0.0786], ["O", "4e", 0.1164, 0.6515, 0.3462], ["O", "4e", 0.1865, 0.0833, 0.7155], ["O", "4e", 0.3113, 0.05, 0.5345], ["O", "4e", 0.3475, 0.6297, 0.801], ["O", "4e", 0.3706, 0.7263, 0.5614], ["O", "4e", 0.4081, 0.5758, 0.2639], ["O", "4e", 0.4098, 0.2146, 0.7369]], "relaxed_in": "r²SCAN+U (U = 1 eV on V)", "starting_structure": "a measured one from the Crystallography Open Database"}, "values": {"refractive_index_at_long_wavelengths": 1.61, "electronic_permittivity": 2.58, "refractive_index_at_589_nm": 1.62, "refractive_index_at_589_nm_by_polarisation": {"at 26° from a": 1.6, "along b": 1.62, "at 40° from c": 1.64}, "birefringence_at_long_wavelengths": 0.034, "birefringence_at_589_nm": 0.039, "abbe_number": 59, "onset_of_direct_absorption_at_1_per_μm_eV": 5.27, "onset_above_band_gap_eV": 1.84, "onset_of_direct_absorption_at_10_per_μm_eV": 5.65, "direct_absorption_at_589_nm_per_μm": 0, "efficiency_of_an_ideal_solar_cell_0.5_μm_thick_by_direct_absorption_percent": 0.2}, "ground_state": {"method": "r²SCAN+U", "program": "dft", "energy_above_hull_meV_per_atom": 0, "magnetic_order": "antiferromagnetic", "kind_of_order_is_decided_in_this_method": false}, "notes_on_the_results": {"notes": ["Every transition is moved up by 1.68 eV, which makes the least direct gap 3.44 eV, as in HSE06. That is also its band gap, to within 0.02 eV.", "The transition across r²SCAN+U's least direct gap, at the zone-boundary point k = (0.5, 0, −0.5), is forbidden or nearly so: its Kane energy 2|p|²/m is under 0.01 eV. No transition at that point up to 3.0 eV higher has a mean Kane energy of 1 eV.", "Direct absorption that is under 1 per μm, but can still matter in a thick piece, begins at the least direct gap of 3.44 eV.", "Some polarisation reaches 1 per μm at 4.69 eV, but from 5.08 to 5.25 eV none does, and only at 5.46 eV do they all. The first polarisation lies nearly perpendicular to the ab plane and the last at 37° from a, 46° apart. In between, the strongest absorption falls back to 0.00 per μm, at 5.18 eV.", "Up to 10 eV, the mean ε₂, smoothed by 0.1 eV, has peaks of 0.59 at 5.7 eV, 0.63 at 7.5 eV, 1.3 at 8.2 eV and 1.2 at 9.0 eV.", "A weaker band lies below the main absorption, and the onset at 1 per μm may be either's.", "The remaining notes are on the crystal's structure and ground state.", "The magnetic order is undecided, since the lowest states are too close to rank with confidence.", "The gap depends on the order: in r²SCAN+U and on the same k-points, another state, with a net moment of 1.0 μB per formula unit, has a gap that is 0.10 eV narrower."]}, "run_times": {"this_property": ["HSE06 single point with band energies (76 atoms, 12 k-points, bands at 6 k-points, spin-polarised): 2.2 min on 32 vCPUs (AMD EPYC).", "r²SCAN+U single point with independent-particle optics (76 atoms, 60 k-points, 30-point k-mesh for the optics, 381 bands, k·p interpolation between the k-points, spin-polarised): 3.3 min on 16 vCPUs (AMD EPYC).", "r²SCAN+U single point with independent-particle optics (76 atoms, 60 k-points, 1 k-point for the optics, 118 empty bands, spin-polarised): 3.4 min on 16 vCPUs (AMD EPYC).", "Together these used 2.9 vCPU-hours."]}}